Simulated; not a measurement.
{"material": "amorphous SiO₂/largely crystalline HfO₂ with an oxide layer of 50% Ba and 50% In", "family": "dipole layers between amorphous silica and largely crystalline hafnia", "design": {"dopant": "In", "codopant": "Ba", "share": 50}, "added_cations_1e14_per_cm2": {"Ba": 3.63, "In": 3.63}, "method": "Learned potentials made this structure. NEP89 quenched the two films, and PET-MAD relaxed them, and then, with every mass set to 25 u, melted the middle of the stack at 5000 K, held it at 3200 K for 4.5 ps, cooled it to 1400 K in 9 ps and then to 100 K, and relaxed it. r²SCAN at 500 eV (PAW, Γ point, dipole correction) then relaxed it for up to 12 steps, towards 0.12 eV/Å. Atoms tagged 0 stayed where the potentials put them, and those tagged 2 moved as one body. The undoped stacks' and crystalline oxides' values were calculated beforehand in the DFT code, with the same PAW files. A threshold shift is the vacuum step of a blank, which is the same stack with a layer of HfO₂, less this stack's.", "check_against_measurements": "This method missed its check: for six elements, differences between mean shifts were 0.32 V off, where 0.25 was allowed and predicting no change gives 0.44. That supports a large change's direction, and not its size. The other quantities are unchecked. No measured shift was compared for Ba. No measured shift was compared for In.", "limits": "There is no silicon channel, gate metal or fixed charge, and the layer was put at the interface by hand. The potentials have no explicit long-range electrostatics. PET-MAD's energies favour large dipoles more than r²SCAN's do, so it probably exaggerates differences between layers. The slab's free faces can set its gap. The melt's height is fixed by an assumed volume for each oxide, which the added thickness mostly repeats.", "note": "This is one small glass. Its step scatters from glass to glass by 0.6 to 1.2 V, depending on the layer, so only the mean of many is a prediction. A state's shares are as the DFT code divides it among the atoms, and another division would give other shares.", "zero_of_the_shifts": "The blank only adds HfO₂ to HfO₂, which should shift nothing, yet its vacuum step lies 0.26 ± 0.05 V from that of the stack with no layer, for an unknown cause. So the zero of these shifts is unsure by about that much, and those from the blank were mostly more negative than the measured ones.", "threshold_shift_of_all_cells_V": {"mean": -0.942, "standard_error": 0.076, "cells": 127, "mean_from_the_stack_with_no_layer": -0.672}, "r2SCAN": {"vacuum_step_hafnia_less_silica_eV": -0.099, "slab_gap_eV": 3.295, "highest_filled_state_shares": {"O": 0.96, "Si": 0.0, "Hf": 0.04, "In": 0.0, "Ba": 0.0}, "lowest_empty_state_shares": {"O": 0.56, "Si": 0.04, "Hf": 0.09, "In": 0.28, "Ba": 0.02}, "threshold_shift_V": -0.867, "largest_force_left_eV_per_angstrom": 0.082, "dopants": {"Ba": {"effective_coordination_number": 6.97, "oxygen_bond_angstrom": 2.783, "share_of_its_oxygens_on_Si": 0.48, "share_of_its_oxygens_on_Hf": 0.63}, "In": {"effective_coordination_number": 4.29, "oxygen_bond_angstrom": 2.098, "share_of_its_oxygens_on_Si": 0.41, "share_of_its_oxygens_on_Hf": 0.71}}, "Si_O_Si_bridges": 42, "oxygens_on_one_Si": 12, "O_O_bonds": 0}, "HSE06_on_that_structure": {"vacuum_step_hafnia_less_silica_eV": -0.181, "slab_gap_eV": 4.4}, "structure_from_the_learned_potentials": {"cell_angstrom": [10.5, 10.5, 29.0], "elements": "O Si Si Si O O O Si O O O O O O O Si O O Si Si O O Si O O Si O O Si O Si O Si O Si O O O Si O O O O O Si Si O O O Si O O O O Si O O Si O O O O O Si O Si O Si Si Si O O O O Hf O O O Hf Hf O Hf O Hf Hf O O Hf O O O O Hf O O O O Hf Hf O O O Hf O O Hf O O O O Hf O Hf Hf O O Hf Hf Hf O O O O O O O O O Hf O O Hf Hf Hf Hf O O O O Hf O O O O O In Ba O O O O In O In O O In O Ba O Ba Ba", "tags": "000101011001010100111011011100010111100000010000100101010111101011000101121212111112222212121112122222221121222112121211212212111121221211222111111111111111111111", "positions_angstrom": [[7.743, 0.365, 5.39], [9.655, 6.299, 8.008], [7.18, 1.645, 6.265], [8.756, 6.834, 10.973], [1.966, 5.513, 5.592], [2.452, 3.371, 9.502], [10.245, 7.582, 7.223], [2.081, 9.692, 10.129], [2.629, 0.724, 10.349], [6.762, 8.245, 5.195], [7.498, 1.3, 7.843], [0.522, 9.671, 10.676], [8.402, 5.485, 7.358], [6.264, 9.597, 12.49], [0.429, 5.288, 7.93], [9.799, 9.694, 11.77], [3.124, 0.401, 6.616], [3.268, 7.054, 7.354], [3.376, 7.743, 12.168], [5.8, 4.518, 14.921], [7.215, 6.31, 11.111], [9.973, 4.476, 5.638], [5.575, 5.891, 10.968], [4.682, 6.813, 11.982], [5.882, 6.712, 7.183], [0.756, 5.902, 12.894], [8.849, 8.382, 11.41], [7.02, 10.076, 9.964], [1.796, 0.036, 7.486], [5.55, 1.588, 6.065], [4.544, 6.226, 7.941], [3.013, 8.619, 10.869], [3.195, 3.532, 8.033], [9.31, 6.657, 9.508], [1.188, 2.701, 12.529], [0.1, 2.093, 13.565], [1.062, 4.345, 12.656], [1.057, 1.199, 8.381], [6.973, 10.341, 8.392], [4.412, 6.795, 5.056], [4.245, 4.676, 7.558], [9.366, 8.758, 5.204], [4.045, 2.17, 8.141], [5.434, 4.337, 11.287], [7.913, 9.271, 5.784], [8.308, 4.665, 5.961], [7.144, 5.593, 5.157], [2.264, 9.379, 8.532], [4.686, 5.433, 15.658], [2.872, 6.86, 5.776], [5.365, 10.351, 8.034], [4.937, 6.304, 9.512], [7.734, 9.245, 7.433], [3.77, 8.798, 13.367], [6.051, 6.814, 5.571], [0.656, 2.304, 10.991], [7.751, 3.126, 5.935], [6.998, 0.178, 11.488], [10.294, 9.611, 13.282], [5.944, 8.373, 14.771], [2.012, 6.872, 12.472], [1.903, 3.441, 7.021], [9.798, 6.097, 12.046], [0.908, 4.65, 6.498], [6.788, 5.256, 13.927], [5.259, 9.46, 13.818], [0.64, 10.018, 6.515], [0.274, 8.526, 6.024], [4.538, 0.976, 7.183], [1.671, 1.936, 9.765], [1.712, 7.989, 5.386], [8.632, 0.373, 11.729], [8.81, 8.201, 19.596], [2.122, 5.798, 22.123], [8.005, 4.943, 17.241], [10.095, 2.302, 21.916], [6.052, 5.672, 17.989], [2.123, 9.298, 22.126], [6.198, 1.674, 15.715], [2.116, 2.352, 19.714], [7.746, 6.836, 16.367], [0.39, 5.829, 19.432], [8.869, 0.217, 19.466], [3.589, 9.297, 23.523], [6.253, 0.554, 22.421], [7.368, 2.305, 22.124], [4.84, 5.803, 21.939], [6.253, 7.552, 22.422], [6.978, 1.726, 17.8], [4.884, 0.551, 23.896], [6.083, 7.664, 20.273], [7.699, 4.054, 23.94], [10.451, 9.42, 19.783], [6.634, 3.732, 16.138], [8.884, 3.83, 18.66], [7.366, 9.303, 22.126], [3.649, 1.071, 19.518], [3.588, 2.296, 23.523], [8.845, 2.302, 23.504], [10.138, 7.552, 23.871], [7.697, 0.555, 23.939], [10.094, 5.801, 21.916], [3.587, 5.797, 23.521], [4.84, 9.302, 21.94], [3.619, 6.133, 19.344], [9.892, 0.532, 14.917], [2.44, 7.546, 23.94], [1.095, 2.177, 18.108], [2.441, 4.047, 23.939], [4.884, 7.548, 23.896], [1.009, 0.547, 22.404], [0.317, 8.875, 17.938], [8.89, 8.181, 17.426], [1.008, 4.047, 22.401], [6.167, 0.538, 20.211], [2.44, 0.546, 23.944], [5.408, 5.74, 19.871], [8.845, 5.801, 23.504], [8.944, 1.887, 18.32], [1.008, 7.576, 20.248], [10.139, 4.049, 23.872], [6.012, 3.85, 20.194], [10.136, 0.552, 23.872], [4.884, 4.051, 23.898], [7.863, 1.229, 14.651], [4.841, 2.304, 21.94], [6.924, 8.944, 17.814], [9.349, 9.174, 15.741], [5.262, 2.138, 19.06], [1.136, 0.498, 20.294], [2.123, 2.296, 22.125], [7.183, 9.372, 19.73], [1.008, 7.548, 22.401], [8.844, 9.301, 23.504], [3.471, 5.293, 17.444], [7.367, 5.802, 22.124], [9.477, 6.257, 18.057], [3.664, 3.555, 18.71], [7.698, 7.552, 23.938], [6.253, 4.053, 22.422], [10.094, 9.302, 21.916], [9.17, 4.389, 15.731], [1.395, 0.456, 15.511], [1.469, 5.696, 17.713], [9.57, 1.489, 16.605], [5.693, 7.412, 16.582], [3.485, 8.931, 19.645], [1.109, 4.129, 20.248], [3.709, 7.44, 17.087], [6.3, 1.614, 11.664], [5.321, 3.061, 14.248], [0.602, 4.679, 15.968], [5.064, 0.352, 14.58], [4.641, 2.712, 12.269], [0.497, 6.237, 14.453], [2.458, 3.892, 16.07], [2.506, 1.833, 16.523], [4.551, 1.655, 17.017], [8.209, 7.491, 13.991], [2.73, 2.314, 12.722], [8.233, 3.263, 12.958], [1.773, 8.464, 15.559]]}, "structure_after_r2SCAN": {"cell_angstrom": [10.5, 10.5, 29.0], "elements": "O Si Si Si O O O Si O O O O O O O Si O O Si Si O O Si O O Si O O Si O Si O Si O Si O O O Si O O O O O Si Si O O O Si O O O O Si O O Si O O O O O Si O Si O Si Si Si O O O O Hf O O O Hf Hf O Hf O Hf Hf O O Hf O O O O Hf O O O O Hf Hf O O O Hf O O Hf O O O O Hf O Hf Hf O O Hf Hf Hf O O O O O O O O O Hf O O Hf Hf Hf Hf O O O O Hf O O O O O In Ba O O O O In O In O O In O Ba O Ba Ba", "tags": "000101011001010100111011011100010111100000010000100101010111101011000101121212111112222212121112122222221121222112121211212212111121221211222111111111111111111111", "positions_angstrom": [[7.743, 0.365, 5.39], [9.655, 6.299, 8.008], [7.18, 1.645, 6.265], [8.752, 6.864, 10.962], [1.966, 5.513, 5.592], [2.45, 3.376, 9.493], [10.245, 7.582, 7.223], [2.1, 9.706, 10.126], [2.652, 0.738, 10.329], [6.762, 8.245, 5.195], [7.498, 1.3, 7.843], [0.541, 9.698, 10.642], [8.402, 5.485, 7.358], [6.294, 9.608, 12.457], [0.429, 5.288, 7.93], [9.818, 9.724, 11.731], [3.124, 0.401, 6.616], [3.268, 7.054, 7.354], [3.378, 7.767, 12.156], [5.8, 4.62, 14.817], [7.202, 6.362, 11.075], [9.973, 4.476, 5.638], [5.57, 5.899, 10.964], [4.664, 6.814, 11.974], [5.882, 6.712, 7.183], [0.749, 5.933, 12.874], [8.87, 8.421, 11.341], [7.04, 10.069, 9.951], [1.796, 0.036, 7.486], [5.55, 1.588, 6.065], [4.544, 6.226, 7.941], [3.038, 8.628, 10.84], [3.195, 3.532, 8.033], [9.318, 6.638, 9.506], [1.19, 2.749, 12.492], [0.11, 2.173, 13.549], [1.067, 4.396, 12.544], [1.057, 1.199, 8.381], [6.973, 10.341, 8.392], [4.412, 6.795, 5.056], [4.245, 4.676, 7.558], [9.366, 8.758, 5.204], [4.045, 2.17, 8.141], [5.434, 4.341, 11.245], [7.913, 9.271, 5.784], [8.308, 4.665, 5.961], [7.144, 5.593, 5.157], [2.264, 9.379, 8.532], [4.687, 5.5, 15.587], [2.872, 6.86, 5.776], [5.365, 10.351, 8.034], [4.926, 6.322, 9.504], [7.734, 9.245, 7.433], [3.781, 8.854, 13.316], [6.051, 6.814, 5.571], [0.645, 2.304, 10.968], [7.751, 3.126, 5.935], [7.027, 0.2, 11.463], [10.32, 9.646, 13.234], [5.894, 8.6, 14.832], [1.998, 6.932, 12.473], [1.903, 3.441, 7.021], [9.782, 6.15, 12.051], [0.908, 4.65, 6.498], [6.767, 5.372, 13.815], [5.233, 9.583, 13.761], [0.64, 10.018, 6.515], [0.274, 8.526, 6.024], [4.538, 0.976, 7.183], [1.673, 1.94, 9.763], [1.712, 7.989, 5.386], [8.656, 0.404, 11.69], [8.809, 8.15, 19.45], [2.124, 5.714, 22.001], [8.056, 4.966, 17.134], [10.097, 2.219, 21.795], [6.145, 5.66, 17.904], [2.124, 9.215, 22.004], [6.211, 1.784, 15.608], [2.154, 2.269, 19.611], [7.722, 6.836, 16.227], [0.235, 5.656, 19.348], [8.884, 0.166, 19.319], [3.59, 9.213, 23.402], [6.254, 0.47, 22.3], [7.37, 2.222, 22.002], [4.842, 5.72, 21.818], [6.254, 7.468, 22.3], [7.061, 1.907, 17.731], [4.885, 0.467, 23.774], [6.112, 7.594, 20.165], [7.7, 3.97, 23.818], [10.466, 9.335, 19.658], [6.655, 3.813, 15.995], [9.096, 3.952, 18.615], [7.367, 9.22, 22.005], [3.688, 1.007, 19.386], [3.59, 2.213, 23.402], [8.847, 2.219, 23.382], [10.139, 7.469, 23.749], [7.699, 0.471, 23.817], [10.095, 5.718, 21.795], [3.589, 5.714, 23.4], [4.842, 9.219, 21.819], [3.683, 6.086, 19.244], [9.908, 0.571, 14.877], [2.442, 7.463, 23.818], [1.167, 2.177, 17.986], [2.442, 3.964, 23.818], [4.885, 7.465, 23.775], [1.01, 0.464, 22.283], [0.327, 8.863, 17.803], [8.879, 8.19, 17.293], [1.01, 3.964, 22.28], [6.208, 0.501, 20.09], [2.442, 0.463, 23.823], [5.463, 5.676, 19.768], [8.847, 5.718, 23.382], [9.012, 1.927, 18.313], [0.933, 7.443, 20.116], [10.14, 3.965, 23.751], [6.068, 3.779, 20.09], [10.137, 0.468, 23.75], [4.885, 3.967, 23.776], [7.887, 1.297, 14.599], [4.843, 2.22, 21.819], [6.904, 8.927, 17.722], [9.327, 9.213, 15.633], [5.308, 2.102, 18.978], [1.15, 0.425, 20.156], [2.125, 2.212, 22.004], [7.192, 9.314, 19.639], [1.009, 7.465, 22.28], [8.846, 9.218, 23.382], [3.441, 5.269, 17.383], [7.369, 5.719, 22.003], [9.531, 6.294, 17.806], [3.724, 3.518, 18.59], [7.7, 7.468, 23.817], [6.254, 3.969, 22.301], [10.095, 9.218, 21.795], [9.18, 4.299, 15.632], [1.4, 0.463, 15.431], [1.451, 5.546, 17.697], [9.58, 1.471, 16.604], [5.667, 7.423, 16.533], [3.459, 8.838, 19.516], [1.133, 4.035, 20.146], [3.667, 7.438, 17.03], [6.326, 1.633, 11.6], [5.331, 3.163, 14.154], [0.612, 4.613, 15.91], [5.035, 0.566, 14.314], [4.658, 2.679, 12.234], [0.499, 6.21, 14.438], [2.5, 3.875, 15.935], [2.565, 1.83, 16.404], [4.615, 1.585, 16.907], [8.092, 7.644, 13.893], [2.729, 2.357, 12.668], [8.252, 3.35, 12.951], [1.741, 8.453, 15.505]]}, "run_times": ["melt and quench of 2 cells with the learned potential PET-MAD, 64 runs (162 atoms): 2,210 to 11,181 s each on 4 vCPUs (AMD EPYC, Intel Xeon).", "r²SCAN relaxation, 127 runs (162 atoms): 112 to 1,257 s each on 16 vCPUs (AMD EPYC, Intel Xeon).", "HSE06 single point, 4 runs (162 atoms): 539 to 985 s each on 16 vCPUs (AMD EPYC, Intel Xeon)."]}